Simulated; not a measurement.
{"material": "amorphous Al₆₁Mg₂₃Ca₁₆ oxynitride with 47% N", "nominal_atomic_percent": {"Al": 29.66, "Ca": 7.78, "Mg": 11.18, "N": 24.15, "O": 27.23}, "how_its_cells_were_made": "The learned potential PET-MAD-S 1.6 cooled 6 melts of about 101 atoms (starting temperature 3200 to 3700 K) at 70 to 81 K/ps, with its pressure corrected to DFT's, to 45% of their starting temperature, and then to 300 K in a few ps. VASP, in r²SCAN+rVV10 without spin, then relaxed each glass's atoms and volume at 0 K. Springs kept the hot anions from pairing. So fast a quench leaves more disorder than a real glass has, and the composition may really crystallise or unmix.", "cell": "Number 4 of 6. One cell's values scatter about the glass's.", "atoms_in_the_cell": {"Al": 31, "Ca": 8, "Mg": 11, "N": 25, "O": 28}, "structure": {"method": "A learned potential's quench, last relaxed in r²SCAN+rVV10 by our DFT code.", "cubic_cell_side_angstrom": 10.763, "positions_angstrom": {"Al": [[0.46, 3.93, 7.39], [6.05, 1.29, 4.7], [8.39, 2.25, 6.63], [2.6, 6.21, 8.44], [6.94, 8.9, 5.84], [6.32, 0.08, 7.53], [2.98, 3.3, 9.13], [9.16, 9.95, 6.75], [10.53, 1.63, 2.21], [10.44, 8.32, 4.78], [8.39, 3.63, 3.81], [10.52, 5.67, 2.71], [5.42, 5.51, 9.45], [1.59, 7.47, 2.7], [8.35, 4.65, 8.77], [10.65, 9.35, 2.42], [8.58, 3.8, 1.01], [6.33, 7.81, 1.05], [6.0, 3.87, 4.97], [5.1, 6.47, 6.65], [4.72, 7.59, 3.62], [7.37, 2.4, 9.5], [7.23, 7.83, 8.83], [5.12, 10.45, 2.51], [1.54, 8.84, 10.43], [3.37, 0.63, 8.28], [6.23, 5.35, 2.01], [10.46, 2.36, 9.76], [5.59, 3.22, 7.72], [0.8, 10.62, 8.22], [2.3, 6.8, 5.53]], "Ca": [[1.75, 3.69, 1.04], [7.99, 6.73, 4.15], [3.39, 6.45, 0.64], [10.59, 7.29, 7.97], [9.15, 7.24, 0.47], [8.6, 0.2, 4.17], [0.83, 1.16, 5.4], [3.9, 9.48, 5.87]], "Mg": [[3.15, 5.02, 3.3], [2.88, 0.65, 0.42], [2.32, 9.83, 3.33], [8.56, 10.08, 9.67], [3.24, 2.02, 3.49], [5.79, 10.34, 10.34], [4.11, 8.32, 8.62], [0.08, 10.76, 0.14], [4.9, 2.71, 0.96], [7.86, 1.04, 1.59], [3.3, 3.65, 6.18]], "N": [[10.39, 7.58, 2.98], [6.55, 4.08, 9.09], [8.98, 2.62, 2.4], [3.36, 7.2, 6.98], [8.72, 8.8, 5.26], [1.58, 5.73, 2.17], [3.59, 4.99, 9.43], [6.96, 1.81, 7.79], [2.45, 7.56, 9.66], [7.44, 2.61, 5.05], [9.49, 0.88, 6.19], [1.57, 9.13, 1.56], [4.81, 10.27, 8.49], [5.73, 6.97, 8.35], [2.86, 7.92, 4.04], [5.33, 4.6, 6.45], [5.23, 8.69, 2.19], [3.9, 2.39, 7.85], [7.22, 8.69, 10.5], [1.95, 10.57, 9.67], [9.65, 10.74, 1.87], [6.11, 10.56, 5.7], [7.66, 9.4, 7.76], [8.93, 3.31, 10.02], [5.79, 7.58, 5.22]], "O": [[0.41, 1.93, 0.57], [9.34, 3.81, 7.38], [1.07, 3.12, 8.96], [4.75, 0.58, 1.01], [0.44, 9.84, 4.13], [4.75, 2.54, 4.69], [3.24, 2.44, 10.63], [10.45, 8.87, 10.23], [1.07, 5.49, 7.88], [6.87, 4.71, 3.66], [1.29, 1.69, 3.12], [0.58, 7.22, 5.74], [9.66, 5.17, 1.23], [10.12, 0.7, 9.16], [6.71, 3.8, 1.2], [5.62, 6.22, 0.36], [4.74, 6.0, 2.79], [7.41, 6.75, 2.0], [10.66, 9.39, 7.43], [1.36, 3.09, 6.21], [2.15, 0.15, 7.02], [3.83, 0.15, 3.68], [7.29, 0.92, 10.49], [6.54, 0.66, 3.05], [2.74, 5.17, 5.1], [3.64, 3.43, 2.27], [9.55, 4.96, 4.02], [8.59, 6.44, 8.94]]}}, "density": {"method": "The volume that VASP's r²SCAN+rVV10 gave after the learned potential's quench.", "known_error": "It was 4% from the measured density (root mean square) in 45 oxide glasses and dense films.", "g_per_cm3": 2.96}, "thermal_conductivity": {"method": "Calculated by the harmonic theory of Allen and Feldman, in r²SCAN+rVV10 without spin, by our plane-wave PAW DFT code. That relaxed the cell's atoms again at its volume, to 0.003 eV/Å, and found its force constants by perturbation theory, at 500 eV and Γ. They were interpolated to 4×4×4 wavevectors, with the long-ranged forces of the Born charges. A mode's diffusivity sums its couplings to the others by the heat flux, and we gave that sum's delta function a Gaussian's standard deviation of 1.4 meV, which is four spacings of the lower half of the modes. The modes have Bose–Einstein statistics, and the structure is frozen at every temperature. Anharmonicity, the long free paths of sound waves, any electrons' heat and a film's interfaces are left out.", "known_error": "It usually reads low, and it failed its check on films. For about 55 bulk oxide glasses at room temperature, it gave a median 0.8 of the measured value, and 0.65 to 1.1 for eight in ten. About a quarter of those were measured as diffusivities, which we multiplied by our own heat capacities. For 19 oxide and nitride films the median was 0.8 too, but that range was 0.5 to 1.6, and it predicted the changes between one laboratory's films no better than assuming none. In–Zn and In–Ga–Zn oxides read 0.45 to 0.75, and no oxide of Hf or Zr could be checked. Other temperatures are nearly unchecked, and the cold values can be much lower still, as Si₃N₄'s was at 100 K.", "cautions": ["Some of these results are doubtful; see the notes after them."], "at_300_k_w_per_m_k": 1.31, "along_x_y_and_z_at_300_k_w_per_m_k": [1.23, 1.39, 1.3], "by_temperature_w_per_m_k": {"100 K": 0.537, "150 K": 0.834, "200 K": 1.05, "250 K": 1.2, "300 K": 1.31, "400 K": 1.44, "500 K": 1.52, "600 K": 1.56}, "notes_on_the_results": {"cautions": ["In this cell, halving or doubling the Gaussian changes the value at 100 K by 12%."]}}, "dielectric_response": {"method": "Perturbation theory in r²SCAN+rVV10 by our DFT code, on a shifted 2×2×2 mesh, with the ions' part from the harmonic modes at Γ. One soft mode can dominate that part in a cell.", "known_error": "These weren't themselves checked against measurements. In 356 oxide cells both constants were a median 2% above those of a method in VASP, whose static constant erred by about 25% against measured oxides. That one was 1.6 to 1.8 times too high for five of nine films with much La or Zr, and only 0.4 to 0.6 of the four highest measured constants, those of Nb₂O₅, SrTa₂O₆, LaLuO₃ and a bismuth borate.", "electronic_dielectric_constant": 3.61, "static_dielectric_constant": 14.7, "mean_born_charges_e": {"Al": 2.47, "Ca": 2.33, "Mg": 1.97, "N": -2.38, "O": -2.06}}, "run_times": ["r²SCAN+rVV10 relaxation, perturbation theory with a field and Allen–Feldman sums in our DFT code (103 atoms): 497 s on 16 vCPUs (AMD EPYC)."]}